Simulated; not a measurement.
{"formula": "Ag2Au9Ga4", "space_group": "P-3m1", "property": "plasma frequency and Fermi velocity", "method": {"name": "r²SCAN", "program": "The DFT code and BoltzTraP2 26.3.1", "known_error": "In our tests on 28 metals, its plasma frequencies missed the measured ones by 13% in the median and were mostly too high, most of all in the magnets Fe and FeSn, at 1.7 and 2.6 times the measured."}, "notes": ["BoltzTraP2 interpolated the bands from 1674 irreducible k-points. The sums over the Fermi surface are at 300 K, without spin–orbit coupling. The plasma frequency is Drude's, unscreened. All electrons are taken to have one mean free path λ, which isn't calculated. Correlations that make electrons heavier are left out."], "structure": {"cell": {"a": 4.355, "c": 16.473}, "sites": [["Ag", "2d", "1/3", "2/3", 0.2674], ["Au", "1a", 0, 0, 0], ["Au", "2c", 0, 0, 0.1809], ["Au", "2c", 0, 0, 0.3522], ["Au", "2d", "1/3", "2/3", 0.0792], ["Au", "2d", "1/3", "2/3", 0.452], ["Ga", "2d", "1/3", "2/3", 0.611], ["Ga", "2d", "1/3", "2/3", 0.8675]], "relaxed_in": "r²SCAN", "starting_structure": "a calculated one from the Alexandria database"}, "values": {"plasma_frequency_eV": 6.61, "rms_fermi_velocity_1e5_m_per_s": 9.69, "resistivity_times_mean_free_path_1e-16_ohm_m2": 11.6, "lowest_plasma_frequency_eV": 4.51, "highest_plasma_frequency_eV": 7.44, "resistivity_times_mean_free_path_along_best_axis_1e-16_ohm_m2": 9.59, "resistivity_times_mean_free_path_along_worst_axis_1e-16_ohm_m2": 20.4}, "ground_state": {"method": "r²SCAN", "program": "dft", "energy_above_hull_meV_per_atom": 81, "magnetic_order": "none"}, "notes_on_the_results": {"notes": ["The plasma frequency is 7.44 eV in the ab plane and 4.51 along c, with a root mean square of 6.61. On their own k-mesh, these sums have 0.32 states per eV and atom at the Fermi level.", "The resistivity times λ is 9.59 × 10⁻¹⁶ Ω m² in the ab plane and 20.4 along c, with a harmonic mean of 11.6."]}, "run_times": {"this_property": ["r²SCAN single point with band energies, 11 runs (15 atoms, 225 k-points): from 16 s (bands at 100 k-points) to 98 s (bands at 558 k-points) on 16 vCPUs, summing to 9.8 min.", "BoltzTraP2, band interpolation and Boltzmann transport, 5 runs (15 atoms): from 10 s (9 bands, 38 irreducible k-points) to 25 s (10 bands, 1,674 irreducible k-points) on 4 vCPUs (AMD EPYC), summing to 76 s.", "Together these used 2.7 vCPU-hours."]}}